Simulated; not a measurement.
{"formula": "CaMgPt2Si2", "space_group": "P-3m1", "property": "surface energy and work function", "of": {"face": "(1 0 -1 0)", "terminations": ["half a plane of CaMg, with PtSi at 1.21 Å beneath it as cut", "half a plane of CaMg, with PtSi at 1.21 Å beneath it as cut"]}, "method": {"name": "r²SCAN on a slab", "program": "dft", "known_error": "In our r²SCAN tests, work functions were 0.2 eV too low on average and up to 0.7 (37 faces of 16 crystals), and five elements' mean surface energies within 21% of measurement; compounds' are untested."}, "notes": ["The surface stress is rough: in our test on one face of a metal, it went from 0.8 to 1.9 N/m with the mesh and the thickness.", "The cut leaves half of one plane on each side, and a face that ends in a whole plane can have very different values.", "The cut breaks 10.1 Ca–Pt (3.26 Å), 10.1 Ca–Si (3.22 Å), 10.1 Mg–Pt (2.79 Å), 10.1 Mg–Si (2.81 Å), 6.7 Pt–Si (2.43 Å) and 3.4 Ca–Mg (3.54 Å) bonds per nm², for the two new faces together.", "The slab's two sides end in the same planes, but their atoms may lie differently, so its energy and stress are their means, and any pair of numbers has one for each.", "The slab is bare and stoichiometric. A learned potential (PET-OMat) chose its cut and starting positions, from which r²SCAN relaxed it, with its middle held. A reconstruction may have been missed, and no other thickness was tried.", "The values leave out spin–orbit coupling."], "caution": "Some of these results are doubtful; see the notes after them.", "structure": {"cell": {"a": 4.205, "c": 7.078}, "sites": [["Ca", "1a", 0, 0, 0], ["Mg", "1b", 0, 0, 0.5], ["Pt", "2d", "1/3", "2/3", 0.3065], ["Si", "2d", "1/3", "2/3", 0.7008]], "relaxed_in": "r²SCAN", "starting_structure": "a calculated one from the Alexandria database", "slab": {"atoms": 48, "thickness_A": 14.6, "surface_cell": {"a": 4.2, "b": 14.16, "gamma": 90.0}}}, "values": {"mean_surface_energy_J_per_m2": 1.42, "work_function_eV": [3.26, 3.32], "mean_tensile_surface_stress_averaged_over_directions_N_per_m": 0.6, "outer_atoms_move_out_from_slab_middle_A": [{"Ca": -0.36, "Mg": 0.01}, {"Ca": -0.37, "Mg": -0.05}]}, "ground_state": {"method": "r²SCAN", "program": "dft", "energy_above_hull_meV_per_atom": 26, "magnetic_order": "none"}, "notes_on_the_results": {"notes": ["Another cut of this face gives 1.4 J/m², as the mean of its two sides.", "Another cut of this face, which the learned potential puts about as low or lower, wasn't calculated to the end or failed a check."]}, "run_times": {"this_property": ["The learned potential PET-OMat, first guess at the structure, which DFT may not use (6 atoms): 8 s on 4 vCPUs (AMD EPYC).", "The learned potential PET-OMat, screening and relaxations of candidate slabs, 3 runs (at most 112 atoms): from 50 s (1 face) to 2.8 min (12 faces) on 16 vCPUs (AMD EPYC), summing to 4.6 min.", "r²SCAN relaxation in a fixed cell, 7 runs (cell with vacuum): from 24 s (12 atoms, 81 k-points, 5 steps) to 3.1 min (30 atoms, 45 k-points, 7 steps) on 16 vCPUs (Intel Xeon), summing to 15 min.", "r²SCAN single point, 4 runs: from 23 s (6 atoms, 1,690 k-points) to 90 s (6 atoms, 1,911 k-points) on 4 vCPUs (Intel Xeon), summing to 4.1 min.", "r²SCAN single point, 10 runs: from 37 s (12 atoms, 1,040 k-points) to 2.6 min (60 atoms, 49 k-points, cell with vacuum) on 16 vCPUs (Intel Xeon), summing to 14 min.", "Together these used 9.2 vCPU-hours.", "These runs were for 7 cuts of its faces together."]}}